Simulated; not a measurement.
{"formula": "LaBiTe", "space_group": "Pnma", "property": "effective masses", "method": {"name": "r²SCAN+rVV10 without spin–orbit coupling or phonons, as the bare bands' conductivity masses, averaged over each edge's carriers at 300 K", "program": "The DFT code and BoltzTraP2 26.3.1", "known_error": "In our tests against HSE06 with spin–orbit coupling, r²SCAN's mean masses were 8% off for the electrons of 12 semiconductors and 13% off for the holes of nine, which were mostly too light."}, "notes": ["A carrier's mass is the harmonic mean over directions.", "The distance to the next band is the least at one k-point, among the states within 0.1 eV of the edge.", "Spin–orbit coupling on its heavy atoms can change the masses markedly.", "Coordinates of k are in the reciprocal axes of the conventional cell.", "The remaining notes are on the crystal's structure and ground state.", "The ground state's two gaps alone don't show whether spin–orbit coupling has inverted the bands.", "Without spin–orbit coupling, the gap in r²SCAN+rVV10 of a compound of Pb, Bi or Po can be far wider than the real one, as it is in PbTe and Bi₂Te₃.", "With spin–orbit coupling a gap in r²SCAN+rVV10 is usually too narrow, unless the bands are inverted, so it needn't be nearer the real one than the gap without."], "caution": "Some of these results are doubtful; see the notes after them.", "values": {"electron_mass_mₑ": 0.46, "electron_masses_by_direction_mₑ": {"along a": 0.38, "along b": 0.48, "along c": 0.56}, "electron_density_of_states_mass_mₑ": 0.45, "effective_density_of_conduction_states_at_300_K_per_cm3": 7.7e+18, "conduction_bottom_at": "Γ", "distance_to_the_next_conduction_band_eV": 0.57, "hole_mass_mₑ": 0.41, "hole_masses_by_direction_mₑ": {"along b": 0.31, "along a": 0.36, "along c": 0.75}, "hole_density_of_states_mass_mₑ": 0.67, "effective_density_of_valence_states_at_300_K_per_cm3": 1.4e+19, "valence_top_at": "near k = (0.3, 0, 0)", "distance_to_the_next_valence_band_eV": 0.4}, "structure": {"cell": {"a": 8.122, "b": 4.439, "c": 10.893}, "sites": [["La", "4c", 0.2124, 0.25, 0.1555], ["Bi", "4c", 0.1119, 0.25, 0.4554], ["Te", "4c", 0.0871, 0.25, 0.8405]], "relaxed_in": "r²SCAN+rVV10", "starting_structure": "a guess, made by putting other elements into a known structure and scaling its cell"}, "ground_state": {"method": "r²SCAN+rVV10", "program": "dft", "energy_above_hull_meV_per_atom": 45, "magnetic_order": "none"}, "notes_on_the_results": {"notes": ["Spin–orbit coupling may invert these bands, which would make these masses false.", "The remaining notes are on the crystal's structure and ground state.", "The crystal lies 45 meV per atom above another structure of this formula, one built by analogy with a form of LaSbTe, in space group P4/nmm."]}, "run_times": {"this_property": ["r²SCAN+rVV10 single point with band energies, 6 runs (12 atoms, 60 k-points): from 13 s (bands at 36 k-points) to 48 s (bands at 320 k-points) on 16 vCPUs (Intel Xeon), summing to 3.3 min.", "r²SCAN+rVV10 single point with band energies (12 atoms, 60 k-points, bands at 1 k-point): 23 s on 4 vCPUs (Intel Xeon).", "BoltzTraP2, band interpolation and Boltzmann transport (12 atoms, 4 bands, 600 irreducible k-points): 13 s on 4 vCPUs (AMD EPYC).", "Together these used 55 vCPU-minutes."]}}